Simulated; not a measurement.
{"formula": "CaIrZnSn", "space_group": "Cmc2_1", "property": "optical response and colour of a metal", "method": {"name": "r²SCAN", "program": "dft", "known_error": "In our tests on 21 metals, its reflectance near 633 nm missed the measured one by 4 percentage points in the median, but by 19 to 28 in copper, TiN and AuAl₂, and in an earlier test by 38 in VN."}, "notes": ["The spectrum is that of independent particles, without local fields or spin–orbit coupling. The free electrons' damping isn't calculated, but taken as 0.1 eV. The transitions between bands are smeared by 0.1 eV, and their lifetimes, which would smooth peaks and dips, are left out.", "A reflectance is a flat surface's at normal incidence, and the colour is that of its mirror reflection in daylight. They and ε are means over polarisations. The film is free-standing and has that mean ε, and the sunlight is AM1.5G. The sphere is far smaller than the wavelength, and a value for a range is a mean over photon energy.", "The lowest plasmon is taken as the first energy at which ε₁ rises through zero with an ε₂ under 2, or under 5 if that zero is sharp. The strongest peak of energy loss can lie far higher. Over 8 eV ε₁ often grazes zero, so the plasmon can be many eV wide, and another zero could have counted. Its energy hasn't been tested against measurement."], "values": {"unscreened_plasma_energy_of_free_electrons_eV": 4.31, "least_unscreened_plasma_energy_over_polarisations_eV": 2.55, "polarisation_of_plasmon_and_onset": "along c", "lowest_plasmon_eV": 13.68, "interband_onset_eV": null, "reflectance_percent": {"450 nm": 46, "550 nm": 48, "633 nm": 58, "650 nm": 60}, "permittivity_at_633_nm": {"ε1": -5.6, "ε2": 11}, "interband_ε2": {"0.5 eV": 52, "0.75 eV": 36, "1 eV": 32, "1.25 eV": 31, "1.5 eV": 23, "2 eV": 11, "3 eV": 9.8, "5 eV": 6.0}, "plasmonic_quality_−ε1/ε2_at_633_nm": 0.5, "colour_CIELAB": {"L*": 76, "a*": 7, "b*": 4, "C*": 8}, "sunlight_absorbed_by_an_opaque_piece_percent": 41, "daylight_through_a_10_nm_film_percent": 39, "width_of_hyperbolic_range_eV": 0.0, "absorption_of_a_small_sphere_in_water_um2_per_um3": {"400 to 700 nm": 22, "700 to 1350 nm": 5.3}, "mean_interband_ε2_from_800_to_2500_nm": 33}, "structure": {"cell": {"a": 4.32, "b": 10.363, "c": 7.308}, "sites": [["Ca", "4a", 0, 0.0699, 0], ["Ir", "4a", 0, 0.2124, 0.4893], ["Zn", "4a", 0, 0.3436, 0.796], ["Sn", "4a", 0, 0.3585, 0.1872]], "relaxed_in": "r²SCAN", "starting_structure": "a calculated one from the Open Quantum Materials Database"}, "ground_state": {"method": "r²SCAN", "program": "dft", "energy_above_hull_meV_per_atom": 23, "magnetic_order": "none"}, "notes_on_the_results": {"notes": ["The free electrons' plasma energy is 4.31 eV (4.7 along a, 2.6 along b and 5.2 along c). The plasmon is given for light polarised along c, where the crystal conducts best. That polarisation's ε₁ first rises through zero at 3.19 eV, but with an ε₂ of 8.1 that is too damped to count as a plasmon. The lowest zero that is sharp, or has little loss, is the plasmon at 13.68 eV.", "For light polarised along c, the ε₂ of the transitions between bands is already over 1 at 0.3 eV, the lowest energy that is looked at, so no onset is given. A clear window, in which it stays under 1 just above the plasmon, is looked for only where the plasmon lies under 5 eV.", "At 633 nm, by axis, ε is −9.2 + 10i along a, 1.7 + 12i along b and −9.3 + 11i along c. Depending on the polarisation, it reflects 66% along a, 43% along b and 66% along c, a contrast of 22 points by the unrounded values.", "The absorption of a small sphere of it in water has no strong, clear peak between 0.5 and 5 eV, but rises to 68 μm² per μm³ by 5 eV. The sphere's plasmon needs ε₁ near −3.5 and a small ε₂.", "From 0.72 eV to 3.98 eV, ε₁ is negative for one polarisation and positive for another, and that is the widest of several such stretches. But to count as hyperbolic it has to be larger in size than ε₂ in both, and no such range is 0.05 eV wide. Within that stretch it comes nearest at 2.76 eV, where ε is −3.8 + 9.6i along a, 5.1 + 11i along b and −2.2 + 11i along c."]}, "run_times": {"this_property": ["r²SCAN single point with independent-particle optics (8 atoms, 400 k-points, 200-point k-mesh for the optics, 123 bands, k·p interpolation between the k-points): 1.9 min on 4 vCPUs (AMD EPYC)."]}}